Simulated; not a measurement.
{"formula": "LiSrAl3N4", "space_group": "P-1", "property": "relaxed structure and ground state", "method": {"name": "AM05", "program": "VASP 6.6.1", "in_general": "The crystal is relaxed with density functional theory in VASP, a plane-wave PAW code, using AM05, a GGA functional, with spin. DFT starts from a learned potential's guess (PET-MAD or PET-OMat) where that lies near the starting structure, and from the starting structure too where the guess goes far. A few collinear magnetic orders are tried wherever a moment survives, and the relaxation keeps the starting symmetry unless such an order lowers it. All this is at 0 K, for perfectly ordered crystals, without zero-point energy, spin–orbit coupling, a Hubbard U or long-range dispersion forces. VASP gives the energies, forces and stresses, and our own optimiser moves the atoms and the cell, with the stress corrected for the finite cutoff.", "caveats": ["H₂ and N₂ may have been run in smaller boxes in this functional, which moves their energies by about 4 and 3 meV per atom."]}, "values": {"volume_Å3_per_atom": 11.47, "density_g_per_cm3": 3.72, "formation_energy_eV_per_atom": -1.133, "band_gap_eV": 2.85, "least_direct_gap_eV": 3.1, "magnetic_order": "none"}, "structure": {"cell": {"a": 5.836, "b": 7.472, "c": 9.92, "alpha": 83.57, "beta": 76.81, "gamma": 79.56}, "sites": [["Li", "2i", 0.0325, 0.1758, 0.3868], ["Li", "2i", 0.2921, 0.3195, 0.8552], ["Sr", "2i", 0.4768, 0.1159, 0.1288], ["Sr", "2i", 0.4962, 0.3662, 0.373], ["Al", "2i", 0.0309, 0.9385, 0.1246], ["Al", "2i", 0.0515, 0.4538, 0.6236], ["Al", "2i", 0.0627, 0.7036, 0.8673], ["Al", "2i", 0.3206, 0.0571, 0.5999], ["Al", "2i", 0.3249, 0.5594, 0.1019], ["Al", "2i", 0.3315, 0.7922, 0.3526], ["N", "2i", 0.1165, 0.4152, 0.2209], ["N", "2i", 0.1289, 0.1445, 0.9954], ["N", "2i", 0.1514, 0.6323, 0.4721], ["N", "2i", 0.1588, 0.9084, 0.7386], ["N", "2i", 0.3038, 0.791, 0.167], ["N", "2i", 0.3313, 0.2954, 0.644], ["N", "2i", 0.3379, 0.0246, 0.4106], ["N", "2i", 0.3488, 0.5688, 0.9071]], "relaxed_in": "AM05", "starting_structure": "a calculated one from the Materials Project", "before_relaxation": {"space_group": "P-1", "cell": {"a": 5.885, "b": 7.531, "c": 9.998, "alpha": 83.58, "beta": 76.82, "gamma": 79.55}, "sites": [["Li", "2i", 0.0327, 0.1745, 0.3875], ["Li", "2i", 0.2906, 0.3201, 0.8559], ["Sr", "2i", 0.4762, 0.1165, 0.1283], ["Sr", "2i", 0.4975, 0.3653, 0.3737], ["Al", "2i", 0.0309, 0.9382, 0.1246], ["Al", "2i", 0.052, 0.4543, 0.6234], ["Al", "2i", 0.0642, 0.7037, 0.867], ["Al", "2i", 0.3211, 0.0572, 0.6], ["Al", "2i", 0.3244, 0.559, 0.1023], ["Al", "2i", 0.3319, 0.7915, 0.3521], ["N", "2i", 0.1137, 0.4163, 0.2202], ["N", "2i", 0.1263, 0.1449, 0.9961], ["N", "2i", 0.1512, 0.6319, 0.4711], ["N", "2i", 0.1591, 0.9097, 0.7389], ["N", "2i", 0.302, 0.7906, 0.1673], ["N", "2i", 0.3308, 0.2953, 0.644], ["N", "2i", 0.338, 0.0226, 0.4116], ["N", "2i", 0.3492, 0.5691, 0.9077]]}}, "notes_on_the_results": {"notes": ["Relaxed LiSrAl₃N₄: space group P-1, 36 atoms in the primitive cell, 11.47 Å³ per atom, 3.72 g/cm³", "Neighbours: Li1 and Li2 have 4 N at 1.98 to 2.33 Å [LiN₄, with angles of 89 to 122°]. Sr1 and Sr2 have 8 N at 2.63 to 2.98 Å [SrN₈ cube; more N from 3.55 Å]. Al1 and Al4 have 4 N at 1.86 to 1.97 Å and 2 Al at 2.62 to 2.64 Å [AlN₄, with angles of 93 to 120°]. Al2, Al3, Al5 and Al6 have 4 N at 1.87 to 1.97 Å and 1 Al at 2.63 to 2.65 Å [AlN₄, with angles of 93 to 119°]. N1, N3 and N8 have 3 Al at 1.87 to 1.96 Å, 1 Li at 2.09 to 2.33 Å and 2 Sr at 2.66 to 2.90 Å. N2, N4, N6 and N7 have 3 Al at 1.86 to 1.97 Å, 1 Li at 1.98 to 2.08 Å and 2 Sr at 2.63 to 2.87 Å. N5 has 3 Al (1 at 1.87 and 2 at 1.89 Å), 1 Li at 2.32 Å and 2 Sr at 2.75 and 2.98 Å. The shortest Li–Al distance is 2.69 Å, Sr–Al 3.09 Å, Sr–Sr 3.18 Å, Li–Sr 3.21 Å and Li–Li 3.28 Å.", "Formation energy: −1.133 eV per atom, from bcc Li (space group Im-3m), fcc Sr (space group Fm-3m), fcc Al (space group Fm-3m) and N₂ molecules.", "Magnetism: no moments survive from a start with parallel spins.", "Band gap (AM05): 2.85 eV, indirect, from a point near k = (0.13, 0.32, 0.5) to the zone-boundary point k = (0.5, 0.5, 0.5). The least direct gap is 3.10 eV, at a point near k = (0.24, 0.41, 0.55). Here k is in the reciprocal axes of the conventional cell."]}, "run_times": {"this_calculation": ["The learned potential PET-MAD, first guess at the structure, which DFT may not use (36 atoms): 16 s on 4 vCPUs (AMD EPYC).", "VASP, AM05 single point, 2 runs (36 atoms): 2.3 min (60 k-points) and 5.8 min (18 k-points, spin-polarised, light settings) on 32 vCPUs.", "The learned potential PET-OMat, finite-difference Hessian to precondition DFT's relaxation (36 atoms): 20 s on 4 vCPUs (Intel Xeon).", "VASP, AM05 relaxation (36 atoms, 18 k-points, 3 steps): 11 min on 32 vCPUs (AMD EPYC).", "VASP, AM05 single point with band energies (36 atoms, 30 k-points, bands at 201 k-points): 13 min on 32 vCPUs (AMD EPYC).", "Together these used 17 vCPU-hours."]}}